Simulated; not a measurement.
{"formula": "Y2MgS3", "space_group": "I4/mmm", "property": "plasma frequency and Fermi velocity", "method": {"name": "r²SCAN", "program": "The DFT code and BoltzTraP2 26.3.1", "known_error": "In our tests on 28 metals, its plasma frequencies missed the measured ones by 13% in the median and were mostly too high, most of all in the magnets Fe and FeSn, at 1.7 and 2.6 times the measured."}, "notes": ["BoltzTraP2 interpolated the bands from 387 irreducible k-points. The sums over the Fermi surface are at 300 K, without spin–orbit coupling. The plasma frequency is Drude's, unscreened. All electrons are taken to have one mean free path λ, which isn't calculated. Correlations that make electrons heavier are left out."], "caution": "The crystal's structure or ground state is in some doubt; see the notes after the results.", "values": {"plasma_frequency_eV": 4.01, "rms_fermi_velocity_1e5_m_per_s": 7.01, "resistivity_times_mean_free_path_1e-16_ohm_m2": 22.2, "lowest_plasma_frequency_eV": 0.84, "highest_plasma_frequency_eV": 4.88, "resistivity_times_mean_free_path_along_best_axis_1e-16_ohm_m2": 15.1, "resistivity_times_mean_free_path_along_worst_axis_1e-16_ohm_m2": 341}, "structure": {"cell": {"a": 3.835, "c": 16.479}, "sites": [["Y", "4e", 0, 0, 0.3266], ["Mg", "2a", 0, 0, 0], ["S", "2b", 0, 0, 0.5], ["S", "4e", 0, 0, 0.1564]], "relaxed_in": "r²SCAN", "starting_structure": "a calculated one from the Alexandria database"}, "ground_state": {"method": "r²SCAN", "program": "dft", "energy_above_hull_meV_per_atom": 53, "magnetic_order": "none"}, "notes_on_the_results": {"notes": ["The plasma frequency is 4.88 eV in the ab plane and 0.84 along c, with a root mean square of 4.01. On their own k-mesh, these sums have 0.25 states per eV and atom at the Fermi level.", "The resistivity times λ is 15.1 × 10⁻¹⁶ Ω m² in the ab plane and 341 along c, with a harmonic mean of 22.2.", "The remaining notes are on the crystal's structure and ground state.", "Another structure of this formula, one from OQMD in space group P-3m1, lies 13 meV per atom below the crystal."]}, "run_times": {"this_property": ["r²SCAN single point with band energies, 2 runs (6 atoms, 400 k-points): 11 s (bands at 65 k-points) and 15 s (bands at 161 k-points) on 4 vCPUs (Intel Xeon).", "r²SCAN single point with band energies, 3 runs (6 atoms, 400 k-points): from 3 s (bands at 387 k-points) to 7 s (bands at 320 k-points) on 16 vCPUs, summing to 14 s.", "BoltzTraP2, band interpolation and Boltzmann transport, 3 runs (6 atoms, 3 bands): from 6 s (65 irreducible k-points) to 8 s (387 irreducible k-points) on 4 vCPUs (AMD EPYC), summing to 20 s.", "Together these used 6.8 vCPU-minutes."]}}